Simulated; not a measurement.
{"formula": "Cr3NiRh4", "space_group": "I4/mmm", "property": "electric field gradients and quadrupole couplings", "method": {"name": "r²SCAN", "program": "our DFT code", "known_error": "In our tests on 74 crystals, none a known magnet or with a U, 83 quadrupole couplings lay typically 10% from the measured ones, but small ones can be far off, and in four salts with nearly degenerate d orbitals Fe's Mössbauer splittings were mostly 1.6 to 3 times too large."}, "notes": ["The gradients are for atoms at rest. Vzz is the tensor's principal value of largest size. A coupling is the size of eQVzz/h, for the isotope's tabulated quadrupole moment Q (Stone, IAEA, INDC(NDS)-0833, 2021). A site's number counts its element's sites in the structure's order.", "The gradient at Ni is less sure than the known error says. In our repeats of gradients over 0.3 × 10²¹ V/m² that passed our other checks, our DFT code's and VASP's sizes differed by over a quarter at 17 of 48 sites of Ni and 12 of 44 of Ir, against 4% of all others.", "The gradients are those of the magnetic state, whose order, uneven filling of the orbitals or slight distortion can give a site a gradient or an asymmetry that the structure's symmetry forbids. Where it makes a site's atoms differ, the largest is given. An NQR line leaves out the hyperfine field of that order, which would split it.", "The remaining notes are on the crystal's structure and ground state.", "r²SCAN puts the magnetic metals Cr, Fe and Co too low in energy beside many of their compounds, so one that has been made can seem unstable, most of all where that element is among its competing phases.", "r²SCAN can give a metal moments that are too large, or that the real one lacks, and can choose the wrong order.", "r²SCAN's large moments on Cr made several metals' volumes over 5% too large in our tests."], "caution": "Some of these results are doubtful; see the notes after them.", "values": {"sites": {"Cr1": {"Vzz_1e21_V_per_m2": -1.03, "asymmetry": 0.0, "Vzz_axis": "along c", "isotope": "53Cr", "quadrupole_coupling_size_MHz": 3.74, "highest_NQR_line_MHz": 1.87}, "Cr2": {"Vzz_1e21_V_per_m2": -1.24, "asymmetry": 0.0, "Vzz_axis": "along c", "isotope": "53Cr", "quadrupole_coupling_size_MHz": 4.5, "highest_NQR_line_MHz": 2.25}, "Ni": {"Vzz_1e21_V_per_m2": -0.87, "asymmetry": 0.0, "isotope": "61Ni", "quadrupole_coupling_size_MHz": 3.42, "highest_NQR_line_MHz": 1.71}, "Rh": {"Vzz_1e21_V_per_m2": 2.63, "asymmetry": 0.78}}}, "structure": {"cell": {"a": 3.8, "c": 14.576}, "sites": [["Cr", "2a", 0, 0, 0], ["Cr", "4e", 0, 0, 0.2506], ["Ni", "2b", 0, 0, 0.5], ["Rh", "8g", 0, 0.5, 0.1227]], "relaxed_in": "r²SCAN", "starting_structure": "a calculated one from the Alexandria database"}, "ground_state": {"method": "r²SCAN", "program": "our DFT code", "energy_above_hull_meV_per_atom": 28, "magnetic_order": "antiferromagnetic"}, "notes_on_the_results": {"notes": ["At Cr1, a coarser mesh of k-points changes the gradient by 9%.", "By Löwdin's projections, Cr1's d orbitals hold 4.99 electrons, and dxy + dx²−y² − (dxz + dyz)/2 − dz² is −0.04, with z along the axis of Vzz; Cr2's d orbitals hold 4.95 electrons, and dxy + dx²−y² − (dxz + dyz)/2 − dz² is +0.04, with z along the axis of Vzz. These counts move charge from anions to cations, so they compare only between sites with like neighbours, and to about 0.03 electron. A positive imbalance makes Vzz more positive, but uneven p orbitals, which aren't counted, often outweigh it.", "At Ni and Rh, a coarser mesh of k-points may change the gradient by up to a quarter, or by 0.04 × 10²¹ V/m² where it is small."]}, "run_times": {"this_property": ["Our DFT code, r²SCAN single point with electric field gradients, 2 runs (16 atoms, spin-polarised): 48 s (486 k-points) and 74 s (864 k-points) on 16 vCPUs (Intel Xeon).", "Our DFT code, r²SCAN single point (16 atoms, 486 k-points, spin-polarised): 42 s on 16 vCPUs (Intel Xeon).", "Together these used 44 vCPU-minutes."]}}